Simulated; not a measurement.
{"material": "amorphous Si₅₄Al₄₆ oxide", "family": "silicate glasses and oxynitrides", "design": {"base": "Si", "second": "Al", "second_percent": 46, "third": null, "third_percent": 0, "fourth": null, "fourth_percent": 0, "nitrogen": 0}, "nominal_atomic_percent": {"Al": 16.61, "O": 63.9, "Si": 19.49}, "method": "One cell of this glass, which learned potentials quenched from the melt and DFT then relaxed. One cell's values scatter about the glass's. Springs kept the hot anions from pairing. So fast a quench leaves more disorder than a real glass has, and the composition may really crystallise or unmix. VASP then calculated the cells in r²SCAN+rVV10 at one k-point, without spin. A learned potential proposes how the ions follow a strain or a field, and directions in which it slides are pinned. That can leave one cell's modulus a fifth too high. The moduli are Voigt's averages, an upper bound. Neighbours are counted within 1.32 times the cation's usual distance to its three nearest anions, and their means are over the cations. The mean bond length averages each kind of bond's median. The formation energy is from the elements' crystals and molecules, with no correction. The electrons' responses are plain r²SCAN's. The spectrum is of independent electrons on a finer mesh, with the empty bands raised by HSE06's shift. Tauc's line is fitted where α is 30,000 to 200,000 per cm, and no gap is given where it ends well below the cells' lowest transitions. The index is at 633 nm, from ε∞ in a finite field, with that spectrum's dispersion.", "check_against_measurements": {"summary": "Against measurements on dense films and bulk glasses of oxides and oxynitrides, this method's mean error, and its root-mean-square error in a change, were: density 1% low and 5% (45 cases); Young's modulus 18% low and 21% (29 cases); index 1% high and 3% (34 cases); dielectric constant κ 3% low and 37% (76 cases); Tauc gap 13% low and 23% (31 cases, and 1 with no value). Over amorphous materials of all sorts, they were 1% high and 2% for 50 bond lengths, and 1% high and 13% for 53 coordination numbers. No formation energy or thermal conductivity was compared.", "properties": {"density": {"bar": "met", "least_change_taken_as_resolved": "12%"}, "Young's modulus": {"bar": "missed, with an error in a change of 21% (23% among films), against a bar of 11% and 64% for predicting no change", "least_change_taken_as_resolved": "26%"}, "refractive index": {"bar": "missed, with an error in a change of 4.1% among films, against a bar of 3.5% and 19% for predicting no change", "least_change_taken_as_resolved": "7%"}, "dielectric constant κ": {"bar": "missed, with an error in a change of 37% (45% among films), against a bar of 15% and 90% for predicting no change", "least_change_taken_as_resolved": "57%"}, "Tauc gap": {"bar": "missed, with an error in a change of 23%, against a bar of 9% and 39% for predicting no change", "least_change_taken_as_resolved": "26%"}, "mean bond length": {"bar": "missed, with an error in a change of 2.7% among films, against a bar of 2% and 22% for predicting no change", "least_change_taken_as_resolved": "4%"}, "mean coordination number": {"bar": "missed, with an error in a change of 13% (15% among films), against a bar of 10% and 69% for predicting no change", "least_change_taken_as_resolved": "17%"}}}, "atoms_in_the_cell": {"Al": 16, "O": 62, "Si": 19}, "density_g_per_cm3": 2.613, "youngs_modulus_gpa": 81.991, "mean_coordination": 4.143, "mean_bond_length_angstrom": 1.696, "formation_energy_ev_per_atom": -3.029, "static_dielectric_constant": 6.086, "refractive_index": 1.556, "tauc_gap_ev": 6.448, "bulk_modulus_gpa": 54.073, "shear_modulus_gpa": 32.868, "electronic_dielectric_constant": 2.393, "hse06_gap_between_levels_at_gamma_ev": 5.905, "failures": [], "structure_from_the_learned_potential": {"cubic_cell_side_angstrom": 10.778, "positions_angstrom": {"Al": [[1.789, 3.334, 9.25], [5.519, 9.071, 1.662], [2.496, 1.53, 3.941], [8.601, 9.703, 2.197], [6.662, 4.468, 7.193], [5.179, 6.112, 5.506], [9.992, 3.719, 10.653], [9.935, 3.205, 4.048], [7.762, 4.254, 2.109], [2.138, 6.228, 7.92], [2.654, 6.802, 4.884], [5.026, 1.091, 5.902], [3.776, 3.766, 5.523], [10.338, 1.016, 8.368], [7.963, 5.926, 9.827], [10.481, 5.952, 9.083]], "O": [[0.072, 3.183, 2.547], [5.876, 7.22, 1.778], [4.651, 1.207, 9.967], [10.761, 4.284, 5.503], [4.721, 5.555, 0.062], [9.947, 6.039, 7.39], [4.165, 9.228, 2.62], [6.062, 7.02, 4.361], [5.33, 4.373, 6.067], [6.484, 10.768, 8.56], [0.085, 6.563, 2.524], [0.225, 2.483, 7.576], [6.736, 1.201, 5.656], [2.523, 2.27, 2.343], [2.383, 3.711, 6.634], [1.23, 4.955, 8.783], [7.113, 1.314, 10.703], [2.148, 7.972, 3.78], [2.69, 9.24, 7.324], [1.502, 6.324, 6.187], [0.985, 3.102, 0.1], [6.107, 4.55, 8.863], [3.966, 7.502, 5.878], [6.005, 4.542, 2.318], [4.613, 1.929, 7.406], [7.661, 8.804, 7.224], [9.318, 7.185, 9.708], [9.689, 1.762, 9.96], [3.618, 5.353, 4.664], [7.851, 3.271, 6.917], [10.035, 6.846, 4.915], [8.827, 9.86, 9.298], [9.262, 1.948, 5.068], [6.562, 6.326, 6.811], [0.451, 10.302, 8.231], [10.738, 9.066, 0.052], [10.706, 5.419, 0.231], [3.954, 2.134, 4.834], [8.293, 6.828, 2.963], [5.732, 9.843, 0.19], [1.767, 9.656, 1.769], [2.334, 9.402, 9.938], [6.848, 7.114, 9.245], [8.653, 3.124, 0.954], [9.743, 8.939, 3.253], [1.984, 4.844, 1.766], [6.937, 9.166, 2.867], [7.424, 5.471, 0.649], [8.294, 8.706, 0.795], [4.653, 10.182, 5.863], [2.444, 10.617, 4.065], [8.74, 0.695, 7.348], [2.299, 1.703, 8.857], [1.813, 7.249, 0.644], [1.138, 2.174, 4.905], [8.936, 0.531, 1.634], [1.14, 7.569, 8.557], [8.579, 4.148, 3.565], [3.801, 5.962, 8.334], [5.182, 8.45, 7.82], [9.126, 4.65, 9.394], [3.671, 3.601, 9.378]], "Si": [[2.645, 9.366, 3.113], [1.583, 9.194, 8.494], [9.27, 8.681, 10.335], [9.791, 7.352, 3.408], [4.14, 8.945, 6.693], [1.51, 8.844, 0.436], [1.456, 3.279, 1.752], [7.884, 10.19, 8.025], [8.09, 1.882, 6.137], [5.857, 5.659, 1.184], [6.872, 7.528, 3.152], [4.615, 4.985, 9.317], [5.99, 0.341, 10.072], [3.872, 1.966, 8.801], [10.659, 5.887, 6.012], [0.983, 6.036, 1.309], [0.956, 3.053, 6.232], [6.586, 7.666, 7.775], [8.608, 1.531, 0.441]]}}, "structure_relaxed_by_dft": {"cubic_cell_side_angstrom": 10.754, "positions_angstrom": {"Al": [[1.741, 3.297, 9.171], [5.51, 9.048, 1.659], [2.496, 1.521, 3.931], [8.585, 9.687, 2.204], [6.655, 4.452, 7.19], [5.179, 6.084, 5.496], [9.966, 3.73, 10.632], [9.903, 3.211, 4.037], [7.718, 4.232, 2.114], [2.131, 6.211, 7.898], [2.656, 6.784, 4.869], [5.023, 1.091, 5.892], [3.778, 3.751, 5.511], [10.31, 1.016, 8.356], [7.939, 5.92, 9.822], [10.458, 5.95, 9.06]], "O": [[0.075, 3.21, 2.544], [5.853, 7.203, 1.783], [4.625, 1.198, 9.963], [10.736, 4.276, 5.49], [4.687, 5.543, 0.063], [9.913, 6.034, 7.373], [4.154, 9.214, 2.613], [6.081, 6.979, 4.36], [5.334, 4.349, 6.051], [6.468, 0.004, 8.531], [0.106, 6.547, 2.514], [0.244, 2.501, 7.591], [6.731, 1.212, 5.632], [2.509, 2.241, 2.326], [2.389, 3.707, 6.629], [1.216, 4.94, 8.745], [7.087, 1.33, 10.675], [2.144, 7.944, 3.759], [2.668, 9.211, 7.279], [1.501, 6.312, 6.169], [0.973, 3.096, 0.08], [6.081, 4.518, 8.85], [3.972, 7.482, 5.852], [5.959, 4.52, 2.323], [4.61, 1.926, 7.393], [7.642, 8.777, 7.213], [9.287, 7.175, 9.684], [9.662, 1.76, 9.93], [3.614, 5.332, 4.653], [7.858, 3.265, 6.921], [10.005, 6.825, 4.894], [8.801, 9.849, 9.289], [9.272, 1.943, 5.068], [6.539, 6.304, 6.817], [0.437, 10.277, 8.2], [10.725, 9.042, 0.049], [10.697, 5.427, 0.215], [3.956, 2.124, 4.818], [8.287, 6.807, 2.93], [5.739, 9.805, 0.181], [1.763, 9.654, 1.761], [2.341, 9.391, 9.896], [6.814, 7.101, 9.251], [8.632, 3.125, 0.959], [9.732, 8.928, 3.255], [2.0, 4.827, 1.746], [6.921, 9.145, 2.869], [7.389, 5.452, 0.66], [8.284, 8.68, 0.812], [4.653, 10.161, 5.847], [2.42, 10.586, 4.076], [8.728, 0.697, 7.33], [2.289, 1.663, 8.826], [1.848, 7.245, 0.643], [1.156, 2.177, 4.898], [8.913, 0.534, 1.63], [1.131, 7.544, 8.544], [8.529, 4.134, 3.579], [3.791, 5.949, 8.304], [5.157, 8.436, 7.818], [9.096, 4.651, 9.378], [3.637, 3.585, 9.345]], "Si": [[2.633, 9.348, 3.107], [1.571, 9.172, 8.462], [9.251, 8.665, 10.319], [9.78, 7.337, 3.388], [4.13, 8.923, 6.671], [1.525, 8.838, 0.426], [1.454, 3.266, 1.729], [7.868, 10.169, 8.006], [8.088, 1.88, 6.129], [5.817, 5.641, 1.189], [6.868, 7.504, 3.144], [4.588, 4.963, 9.295], [5.974, 0.342, 10.048], [3.859, 1.955, 8.788], [10.631, 5.881, 5.999], [1.006, 6.029, 1.295], [0.959, 3.054, 6.22], [6.56, 7.647, 7.777], [8.585, 1.536, 0.436]]}}, "run_times": ["melt and quench on the learned potential PET-MAD-S 1.6, 3 runs (97 atoms): 6,291 to 6,544 s each on 4 vCPUs (AMD EPYC).", "r²SCAN+rVV10 relaxation in VASP, 6 runs (97 atoms): 187 to 283 s each on 16 vCPUs (AMD EPYC, Intel Xeon).", "r²SCAN response to a field in VASP, 4 runs (97 atoms): 554 to 899 s each on 16 vCPUs (AMD EPYC, Intel Xeon).", "r²SCAN+rVV10 force constants in VASP, 4 runs (97 atoms): 357 to 645 s each on 16 vCPUs (AMD EPYC, Intel Xeon).", "r²SCAN+rVV10 elastic constants in VASP, 6 runs (97 atoms): 476 to 868 s each on 16 vCPUs (AMD EPYC, Intel Xeon).", "HSE06 levels in VASP, 4 runs (97 atoms): 97 to 128 s each on 16 vCPUs (AMD EPYC).", "r²SCAN optical spectrum in VASP, 4 runs (97 atoms): 297 to 627 s each on 16 vCPUs (AMD EPYC, Intel Xeon).", "melt and quench on the learned potential PET-MAD-S 1.6 (with VASP's single points, to correct its pressure), 3 runs (97 atoms): 6,417 to 6,493 s each on 4 vCPUs (AMD EPYC).", "r²SCAN response to a field in VASP (again, by damped steps, as the Born charges had missed their sum rule), 2 runs (97 atoms): 1,303 to 1,658 s each on 16 vCPUs (AMD EPYC)."]}